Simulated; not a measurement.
{"material": "amorphous C₅₇Si₂₇H₁₆ at 2.452 g/cm³", "nominal_atomic_percent": {"C": 57.0, "H": 16.0, "Si": 27.0}, "how_its_cells_were_made": "Learned potentials (NEPs) cooled 6 melts of about 112 atoms (starting temperature 3800 to 4000 K) at 8.3 to 33 K/ps, at the stated density. Of several coolings of each, the amorphous one of lowest energy was annealed by the learned potential PET-MAD. The amorphous ones were 4 from NEP89 and 2 from the NEP fitted to PBEsol. VASP, in r²SCAN+rVV10 without spin, then relaxed each glass's atoms at 0 K. Springs hindered gas molecules from forming while it was hot. The density is an input. So fast a quench leaves far more dangling bonds than a real film has, and the composition may really crystallise or unmix.", "cell": "Number 1 of 6. One cell's values scatter about the glass's.", "atoms_in_the_cell": {"C": 64, "H": 18, "Si": 30}, "structure": {"method": "A learned potential's quench, last relaxed in r²SCAN+rVV10 by our DFT code.", "cubic_cell_side_angstrom": 10.334, "positions_angstrom": {"C": [[5.59, 4.85, 5.95], [6.04, 2.77, 4.01], [7.15, 5.76, 2.62], [0.88, 9.38, 0.89], [2.73, 1.43, 1.6], [3.89, 4.64, 9.0], [1.62, 3.89, 9.37], [3.5, 0.94, 8.13], [0.38, 4.13, 9.94], [5.85, 1.3, 8.68], [2.58, 4.9, 3.78], [2.24, 0.2, 7.75], [10.13, 5.48, 9.86], [2.06, 7.39, 7.64], [3.3, 4.7, 2.57], [8.62, 0.05, 9.78], [9.14, 9.86, 3.61], [8.49, 5.25, 4.61], [0.88, 6.52, 0.03], [6.59, 8.21, 2.35], [7.81, 4.81, 3.34], [7.86, 3.48, 2.69], [8.96, 0.24, 2.46], [1.54, 0.2, 9.08], [4.69, 4.54, 4.94], [10.13, 3.1, 0.31], [6.01, 0.14, 5.71], [0.26, 1.8, 0.17], [3.97, 0.73, 3.59], [7.39, 7.16, 2.87], [5.59, 2.78, 8.71], [2.58, 4.91, 9.43], [6.65, 3.51, 9.35], [2.45, 0.38, 3.77], [4.27, 3.29, 8.65], [3.3, 4.95, 4.97], [9.97, 2.78, 5.07], [3.25, 2.32, 8.5], [7.44, 2.8, 10.21], [3.65, 8.57, 2.09], [1.74, 2.16, 2.5], [1.95, 2.6, 8.97], [4.73, 0.4, 8.34], [4.12, 1.37, 2.2], [1.83, 6.19, 6.74], [2.26, 6.17, 10.01], [5.21, 3.89, 3.78], [7.03, 2.43, 3.06], [2.96, 5.68, 6.17], [0.85, 1.85, 5.0], [0.4, 5.8, 6.49], [8.14, 8.31, 5.83], [5.26, 7.74, 6.7], [6.66, 8.24, 8.8], [4.6, 5.89, 8.72], [9.55, 7.92, 8.37], [7.8, 5.78, 7.57], [1.41, 9.4, 9.83], [6.47, 9.47, 3.09], [8.74, 5.46, 0.24], [4.61, 4.26, 2.55], [1.13, 5.24, 3.7], [1.17, 1.53, 9.48], [1.58, 1.57, 3.71]], "H": [[9.37, 2.65, 4.15], [2.78, 1.81, 0.6], [1.62, 2.2, 5.71], [5.43, 9.51, 0.39], [4.18, 2.19, 5.96], [2.78, 4.82, 1.63], [0.74, 5.05, 2.7], [5.07, 4.02, 1.6], [2.27, 10.08, 4.63], [3.16, 7.64, 2.42], [1.07, 6.34, 3.85], [6.5, 5.47, 1.8], [0.01, 6.71, 5.97], [4.75, 0.78, 1.52], [1.26, 3.06, 2.19], [1.69, 0.9, 7.12], [0.55, 0.86, 5.37], [4.57, 2.35, 2.23]], "Si": [[10.24, 4.64, 5.02], [9.58, 6.08, 7.99], [9.67, 9.02, 6.83], [3.39, 7.31, 9.01], [9.06, 0.66, 8.0], [7.17, 0.72, 2.23], [9.85, 0.28, 0.87], [8.26, 8.59, 9.58], [8.59, 7.15, 4.4], [7.07, 7.51, 7.13], [0.37, 7.69, 1.55], [7.42, 4.62, 6.16], [4.62, 6.05, 6.91], [8.61, 2.53, 6.47], [5.03, 1.53, 4.94], [6.98, 0.92, 7.06], [4.56, 9.03, 5.68], [5.17, 8.21, 1.08], [7.48, 9.67, 4.71], [7.07, 1.01, 10.2], [2.3, 9.94, 1.98], [2.14, 8.98, 6.64], [8.49, 7.16, 1.1], [8.57, 3.71, 0.99], [0.89, 7.87, 9.01], [4.64, 9.34, 3.48], [7.32, 5.22, 9.31], [5.03, 8.88, 8.31], [5.85, 6.79, 9.75], [0.15, 8.43, 3.85]]}}, "density": {"method": "It's an input.", "g_per_cm3": 2.45}, "pressure": {"method": "The static pressure at that density, in r²SCAN+rVV10 by our DFT code.", "known_error": "It was within 1.5 GPa of VASP's in 19 films. It depends on the quench, and isn't a prediction of a deposited film's stress.", "gpa": 4.9}, "thermal_conductivity": {"method": "Calculated by the harmonic theory of Allen and Feldman, in r²SCAN+rVV10 without spin, by our plane-wave PAW DFT code. That relaxed the cell's atoms again at its volume, to 0.003 eV/Å, and found its force constants by perturbation theory, at 500 eV and the k-point (¼, ¼, ¼). They were interpolated to 4×4×4 wavevectors. The long-ranged forces of the Born charges are left out in this cell, where the filled and empty levels at that k-point, which may be a defect's, lie within 0.5 eV, and the levels there are smeared by 0.05 eV. A mode's diffusivity sums its couplings to the others by the heat flux, and we gave that sum's delta function a Gaussian's standard deviation of 2 meV, which is four spacings of the lower half of the modes. The modes have Bose–Einstein statistics, and the structure is frozen at every temperature. Anharmonicity, the long free paths of sound waves, any electrons' heat and a film's interfaces are left out.", "known_error": "It failed its check, and can read far too low. For 17 films of silicon nitride, silicon and carbon at room temperature, it gave a median 0.7 of the measured value, and 0.4 to 1.0 for eight in ten. It told them apart no better than one constant does. Hydrogenated silicon came out at a third of the measured value, and a bulk diamond-like carbon at under a tenth. Three carbon films read 0.8 to 1.5 at room temperature, and 0.4 to 0.9 at 100 K.", "cautions": ["Some of these results are doubtful; see the notes after them."], "at_300_k_w_per_m_k": 0.971, "along_x_y_and_z_at_300_k_w_per_m_k": [1.09, 1.12, 0.701], "by_temperature_w_per_m_k": {"100 K": 0.403, "150 K": 0.625, "200 K": 0.783, "250 K": 0.894, "300 K": 0.971, "400 K": 1.07, "500 K": 1.12, "600 K": 1.16}, "notes_on_the_results": {"cautions": ["In this cell, halving or doubling the Gaussian changes the value at 100 K by 13%."]}}, "run_times": ["r²SCAN+rVV10 relaxation, perturbation theory and Allen–Feldman sums in our DFT code (112 atoms): 537 s on 16 vCPUs (AMD EPYC)."]}